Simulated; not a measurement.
{"formula": "ScRh6Si4", "space_group": "P-6m2", "property": "plasma frequency and Fermi velocity", "method": {"name": "r²SCAN", "program": "The DFT code and BoltzTraP2 26.3.1", "known_error": "In our tests on 28 metals, its plasma frequencies missed the measured ones by 13% in the median and were mostly too high, most of all in the magnets Fe and FeSn, at 1.7 and 2.6 times the measured."}, "notes": ["BoltzTraP2 interpolated the bands from 140 irreducible k-points. The sums over the Fermi surface are at 300 K, without spin–orbit coupling. The plasma frequency is Drude's, unscreened. All electrons are taken to have one mean free path λ, which isn't calculated. Correlations that make electrons heavier are left out."], "values": {"plasma_frequency_eV": 3.18, "rms_fermi_velocity_1e5_m_per_s": 4.01, "resistivity_times_mean_free_path_1e-16_ohm_m2": 21.5, "lowest_plasma_frequency_eV": 2.94, "highest_plasma_frequency_eV": 3.61, "resistivity_times_mean_free_path_along_best_axis_1e-16_ohm_m2": 17.7, "resistivity_times_mean_free_path_along_worst_axis_1e-16_ohm_m2": 24.0}, "structure": {"cell": {"a": 6.957, "c": 3.691}, "sites": [["Sc", "1a", 0, 0, 0], ["Rh", "3j", 0.5332, 0.4668, 0], ["Rh", "3k", 0.1959, 0.8041, 0.5], ["Si", "1c", "1/3", "2/3", 0], ["Si", "3k", 0.8024, 0.1976, 0.5]], "relaxed_in": "r²SCAN", "starting_structure": "a calculated one from the Open Quantum Materials Database"}, "ground_state": {"method": "r²SCAN", "program": "dft", "energy_above_hull_meV_per_atom": 0, "magnetic_order": "none"}, "notes_on_the_results": {"notes": ["The plasma frequency is 2.94 eV in the ab plane and 3.61 along c, with a root mean square of 3.18. On their own k-mesh, these sums have 0.34 states per eV and atom at the Fermi level.", "The resistivity times λ is 24.0 × 10⁻¹⁶ Ω m² in the ab plane and 17.7 along c, with a harmonic mean of 21.5."]}, "run_times": {"this_property": ["r²SCAN single point with band energies (11 atoms, 396 k-points, bands at 56 k-points): 27 s on 4 vCPUs (AMD EPYC).", "r²SCAN single point with band energies, 2 runs (11 atoms, 396 k-points): 11 s (bands at 140 k-points) and 23 s (bands at 320 k-points) on 16 vCPUs (AMD EPYC).", "BoltzTraP2, band interpolation and Boltzmann transport, 2 runs (11 atoms, 6 bands): 4 s (140 irreducible k-points) and 5 s (56 irreducible k-points) on 4 vCPUs (AMD EPYC).", "Together these used 11 vCPU-minutes."]}}